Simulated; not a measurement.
{"formula": "Cu3Mo2O9", "space_group": "P-1", "property": "pair of antisites", "of": {"defect": "Cu and Mo on each other's sites", "ends_as": "another defect, in which an exchanged atom lies far from the site that it was given", "charge": 0}, "method": {"name": "r²SCAN supercell, relaxed in a fixed cell", "program": "dft", "known_error": "It wasn't checked against measurement; in seven tests a larger cell changed it by up to 0.34 eV, and may change it by more where the two atoms aren't neighbours or leave their sites."}, "notes": ["Those differ slightly, which adds to the error of any difference between the runs, and can by itself fail a check.", "Two nearby atoms of unlike elements, from among Cu and Mo, were exchanged in an antiferromagnetic supercell of 112 atoms that repeats every 10.9 Å, and all atoms were relaxed in the fixed cell.", "Only the neutral defect was calculated, though in a crystal with a gap a charged one may cost less.", "An element's sites are numbered in the order in which the structure lists them.", "The remaining notes are on the crystal's structure and ground state.", "r²SCAN can choose the wrong magnetic order, or give one to a crystal that really has none."], "caution": "Some of these results are doubtful; see the notes after them.", "structure": {"cell": {"a": 7.274, "b": 7.779, "c": 8.066, "alpha": 66.25, "beta": 89.92, "gamma": 66.55}, "sites": [["Cu", "2i", 0.0692, 0.1536, 0.4751], ["Cu", "2i", 0.1311, 0.7847, 0.9085], ["Cu", "2i", 0.2895, 0.905, 0.2689], ["Mo", "2i", 0.2042, 0.285, 0.8125], ["Mo", "2i", 0.4381, 0.3292, 0.2921], ["O", "2i", 0.0288, 0.0185, 0.3346], ["O", "2i", 0.1224, 0.5398, 0.7856], ["O", "2i", 0.0925, 0.2896, 0.6177], ["O", "2i", 0.1371, 0.127, 0.0226], ["O", "2i", 0.2565, 0.5941, 0.1626], ["O", "2i", 0.3073, 0.1704, 0.3592], ["O", "2i", 0.3885, 0.7598, 0.8407], ["O", "2i", 0.4232, 0.6969, 0.5133], ["O", "2i", 0.4686, 0.1777, 0.8273]], "relaxed_in": "r²SCAN", "starting_structure": "a calculated one from the Materials Project"}, "values": {"energy_to_exchange_two_nearby_atoms_eV": 4.19}, "ground_state": {"method": "r²SCAN", "program": "dft", "energy_above_hull_meV_per_atom": 2, "magnetic_order": "antiferromagnetic"}, "notes_on_the_results": {"notes": ["The cheapest pair is Cu1–Mo2 (3.76 Å), whose exchange takes 4.19 eV.", "The exchanged Mo ends 1.2 Å from the site that it was given, so the energy is that of what the swap turns into, and not of a plain pair of antisites. The distances that shorten by 0.4 Å or more, to under 3.6 Å, are 1 Mo–O from 3.25 to 1.76 Å, 1 Mo–O from 3.34 to 1.87 Å, 1 Cu–Mo from 3.40 to 2.94 Å, 1 Mo–O from 3.13 to 2.31 Å, 1 Cu–Mo from 3.76 to 3.16 Å, 1 Cu–Cu from 3.54 to 3.01 Å and 9 more, which may include new bonds. Besides, 1 Mo, 1 Cu and 1 O move by 0.7 to 1.2 Å.", "The exchanged atoms' moments: Cu +0.5 μB, against −0.6 on its own site. Each is counted in a sphere whose size follows the atom's shortest bond, so part of a change can come from that. It has a net moment of 2.00 μB. The crystal's gap in r²SCAN is 1.26 eV, and the swap leaves 4.0 electrons in it, about 0.5 eV above the valence band, and 2.0 empty states in it, about 0.9 eV above the valence band. Further empty levels lie down to about 0.2 eV under the conduction band, and further filled levels lie up to about 0.2 eV above the valence band.", "A learned potential (PET-OMat) gave DFT its first guesses, and found no other low minimum by pushing the atoms around this pair, leaving aside any in which it goes back. Also relaxed: Cu1–Mo1 (3.65 Å), 0.37 eV higher; Cu1–Mo2 (3.54 Å), 0.57 eV higher; Cu3–Mo1 (3.55 Å), 0.76 eV higher; Cu3–Mo2 (3.93 Å), 0.79 eV higher; Cu1–Mo1 (3.53 Å), 0.87 eV higher; Cu3–Mo2 (3.43 Å), 0.99 eV higher; Cu2–Mo2 (3.49 Å), 1.03 eV higher; Cu2–Mo2 (3.46 Å), 1.67 eV higher. Further pairs were relaxed only with that potential, which puts Cu2–Mo1 (3.37 Å) higher, though it can misrank them, but can't rule out Cu3–Mo1 (3.53 Å).", "The remaining notes are on the crystal's structure and ground state.", "Without a U, the gap in r²SCAN of a compound with moments on an open d shell can be several times too narrow."]}, "run_times": {"this_property": ["The learned potential PET-OMat, relaxations of a supercell with an antisite pair (112 atoms, 11 defect positions): 5.2 min on 16 vCPUs (AMD EPYC).", "r²SCAN relaxation in a fixed cell, 13 runs (112 atoms, 4 k-points, spin-polarised): from 1.9 min (6 steps) to 3.5 min (10 steps) on 16 vCPUs (AMD EPYC), summing to 34 min.", "r²SCAN single point, 35 runs (spin-polarised): from 17 s (56 atoms, 8 k-points) to 3.0 min (112 atoms, 12 k-points) on 16 vCPUs (AMD EPYC), summing to 43 min.", "r²SCAN single point, 2 runs (112 atoms, 4 k-points, spin-polarised): 5.0 to 5.4 min each on 16 vCPUs (AMD EPYC).", "Together these used 25 vCPU-hours.", "Its runs, timed or not, include those on the perfect crystal."]}}